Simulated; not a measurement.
{"formula": "CuPdSe3", "space_group": "P2_1/m", "property": "Bader charges", "method": {"name": "r²SCAN, with Bader's analysis of the density", "program": "our DFT code", "known_error": "In our tests on over 100 crystals, our DFT code's and VASP's mean charges of an element differed by 0.01 e in the median, and by about 0.3 e at most, in perchlorates, where our DFT code's match a calculation with all the electrons."}, "notes": ["Sites are numbered by element in the order of the structure's list, and are given only where an element's atoms differ by 0.05 e or more.", "A Bader charge is not an oxidation state: in a salt it's usually smaller, and in an alloy it also counts how the atoms share the space.", "Our own script averages the atoms' charges, and gives any maximum of the density on a bond between two like atoms of a non-metal or metalloid to those atoms.", "Electrons between the atoms, as in an electride, count as an atom's unless the density has a maximum there."], "structure": {"cell": {"a": 4.98, "b": 3.802, "c": 11.266, "beta": 103.66}, "sites": [["Cu", "2e", 0.2215, 0.25, 0.091], ["Pd", "2e", 0.1221, 0.25, 0.6534], ["Se", "2e", 0.0459, 0.25, 0.8772], ["Se", "2e", 0.2065, 0.25, 0.4295], ["Se", "2e", 0.5538, 0.25, 0.278]], "relaxed_in": "r²SCAN", "starting_structure": "a calculated one from the Alexandria database"}, "values": {"mean_charges_e": {"Cu": 0.48, "Pd": 0.26, "Se": -0.25}, "charges_of_unlike_sites_e": {"Se1": -0.45, "Se2": -0.1, "Se3": -0.19}, "mean_basin_volumes_Å3": {"Cu": 15.3, "Pd": 16.5, "Se": 24.0}}, "ground_state": {"method": "r²SCAN", "program": "our DFT code", "energy_above_hull_meV_per_atom": 88, "magnetic_order": "none"}, "run_times": {"this_property": ["Our DFT code, r²SCAN single point with Bader charges (10 atoms, 432 k-points): 26 s on 16 vCPUs (Intel Xeon)."]}}